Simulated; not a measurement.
{"formula": "Rb(HF)(H2PO4)", "space_group": "Pna2_1", "property": "band gap", "method": {"name": "HSE06, without phonons or spin–orbit coupling, but for the values that name the coupling", "program": "dft"}, "notes": ["Coordinates of k are in the reciprocal axes of the conventional cell."], "structure": {"cell": {"a": 9.032, "b": 4.628, "c": 11.954}, "sites": [["Rb", "4a", 0.1544, 0.1307, 0], ["H", "4a", 0.1025, 0.8644, 0.2923], ["H", "4a", 0.1027, 0.2493, 0.595], ["H", "4a", 0.214, 0.6801, 0.7909], ["P", "4a", 0.0222, 0.4221, 0.2552], ["O", "4a", 0.0249, 0.4695, 0.6421], ["O", "4a", 0.0988, 0.6645, 0.3273], ["O", "4a", 0.1135, 0.673, 0.8292], ["O", "4a", 0.1287, 0.1684, 0.2474], ["F", "4a", 0.1579, 0.0996, 0.5492]], "relaxed_in": "r²SCAN", "starting_structure": "a measured one from the Crystallography Open Database"}, "values": {"band_gap_eV": 7.61, "gap_type": "indirect", "valence_top_at": "zone-boundary point k = (0, 0.5, 0)", "conduction_bottom_at": "Γ", "least_direct_gap_eV": 7.75, "least_direct_gap_at": "Γ", "band_gap_with_spin_orbit_eV": 7.61}, "ground_state": {"method": "r²SCAN", "program": "dft", "energy_above_hull_meV_per_atom": 0, "band_gap_eV": 6.46, "magnetic_order": "none"}, "notes_on_the_results": {"notes": ["Spin–orbit coupling doesn't change the gap in r²SCAN on this structure, and so is taken not to change HSE06's."], "on_the_method": {"known_error": "In our tests on 19 crystals other than halides to which it gave over 6 eV, HSE06 missed the measured gap, mostly an edge of absorption, by 0.65 eV on average, and was usually too narrow."}}, "run_times": {"this_property": ["HSE06 single point with band energies (40 atoms, 12 k-points, bands at 4 k-points): 50 s on 16 vCPUs (AMD EPYC).", "r²SCAN+SOC single point with band energies (40 atoms, 24 k-points, with a search for the band edges over many further k-points): 2.6 min on 16 vCPUs (AMD EPYC).", "Together these used 55 vCPU-minutes.", "Of these, the runs added for a study of the band edges with spin–orbit coupling (methods run: r²SCAN+SOC) used 41 vCPU-minutes.", "A calculation may also rest on runs that weren't added for it."]}}